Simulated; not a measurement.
{"formula": "HfNiSn", "space_group": "F-43m", "property": "relaxed structure and ground state", "method": {"name": "PBE", "program": "dft", "in_general": "The crystal is relaxed with density functional theory in a plane-wave PAW code, using PBE, a GGA functional, with spin. DFT starts from a learned potential's guess (PET-MAD or PET-OMat) where that lies near the starting structure, and from the starting structure too where the guess goes far. A few collinear magnetic orders are tried wherever a moment survives, and the relaxation keeps the starting symmetry unless such an order lowers it. All this is at 0 K, for perfectly ordered crystals, without zero-point energy, spin–orbit coupling, a Hubbard U or long-range dispersion forces."}, "structure": {"cell": {"a": 6.123}, "sites": [["Hf", "4a", 0, 0, 0], ["Ni", "4c", 0.25, 0.25, 0.25], ["Sn", "4b", 0.5, 0.5, 0.5]], "relaxed_in": "PBE", "starting_structure": "a calculated one from the Materials Project", "before_relaxation": {"space_group": "F-43m", "cell": {"a": 6.069}, "sites": [["Hf", "4a", 0, 0, 0], ["Ni", "4c", 0.25, 0.25, 0.25], ["Sn", "4b", 0.5, 0.5, 0.5]]}}, "values": {"volume_Å3_per_atom": 19.13, "density_g_per_cm3": 10.3, "formation_energy_eV_per_atom": -0.621, "band_gap_eV": 0.39, "least_direct_gap_eV": 1.13, "magnetic_order": "none"}, "notes_on_the_results": {"notes": ["Relaxed HfNiSn: space group F-43m, 3 atoms in the primitive cell, 19.13 Å³ per atom, 10.30 g/cm³", "Neighbours: Hf has 4 Ni at 2.65 Å and 6 Sn at 3.06 Å. Ni has 4 Hf at 2.65 Å and 4 Sn at 2.65 Å. Sn has 4 Ni at 2.65 Å and 6 Hf at 3.06 Å.", "Formation energy: −0.621 eV per atom, from hcp Hf (space group P6_3/mmc), ferromagnetic fcc Ni (space group Fm-3m) and grey Sn (space group Fd-3m).", "Magnetism: no moments survive from a start with parallel spins.", "Band gap (PBE): 0.39 eV, indirect, from Γ to X. The least direct gap is 1.13 eV, at X."]}, "run_times": {"this_calculation": ["PBE single point, 3 runs (3 atoms): from 1 s (9×9×9 k-mesh) to 2 s (864 k-points) on 4 vCPUs (AMD EPYC), summing to 5 s.", "PBE relaxation (3 atoms, 7×7×7 k-mesh, 5 steps): 8 s on 4 vCPUs (Intel Xeon).", "PBE single point with band energies, 2 runs (3 atoms, 7×7×7 k-mesh): 1 s (bands at 6 k-points) and 4 s (bands at 84 k-points) on 4 vCPUs.", "Together these used 72 vCPU-seconds."]}}